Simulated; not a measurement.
{"formula": "CaAg8Ga4", "space_group": "I4/mmm", "property": "orbital make-up of the electronic states", "method": {"name": "r²SCAN, with Löwdin's projections of the states", "program": "our DFT code", "known_error": "In our tests on 61 crystals, our DFT code and VASP agreed within 0.05 eV on a centre and 1 point on a share nine times in ten, but another choice of orbitals often changes a share by 10 to 60% of itself, and typically moves a centre by 0.1 eV, or by 0.3 for an early metal's d and 0.7 for a metal's p."}, "notes": ["Our DFT code projects the states on free atoms' orbitals, made orthogonal by Löwdin's method, and our own script averages over energy, so counts and shares are approximate.", "A shell's centre is the mean energy of the middle 80% of its filled states, over all its element's atoms, and its marks are the means around their 10% and 90% points. Its count includes its share of the bonds, so a formally empty shell has one too.", "Energies are from the Fermi level, and states are counted down to −12 eV, or −17 for Ga 4s and Ga 4p. A shell may have gaps between its marks, so its centre is a mean and needn't be a level. Weight in a distant band can pull a mark far out, and the centre too.", "Densities of states are of both spins, and are converged to about 5%, except beside narrow peaks and in dips. Those at the Fermi level are averaged over about 0.1 eV, so beside a steep edge they take in its tail.", "The rest of the states lies in shells that aren't named, such as most elements' outer s, or in no orbital, as between the atoms. Most metals' empty p shells aren't projected on, so their neighbours' counts and shares take in part of that weight.", "The empty d shell of Ca is projected on for the shares, and not for the counts.", "The d shell of Ca is wide enough to take in part of the neighbours' states, so its weight at the Fermi level can be too high."], "values": {"filled_shells": {"Ag 4d": {"electrons_per_atom": 9.8, "centre_eV": -5.23, "lower_mark_eV": -6.3, "upper_mark_eV": -4.0}, "Ga 4s": {"electrons_per_atom": 1.2, "centre_eV": -7.03, "lower_mark_eV": -9.7, "upper_mark_eV": -1.7}, "Ga 4p": {"electrons_per_atom": 2.8, "centre_eV": -3.52, "lower_mark_eV": -7.5, "upper_mark_eV": -0.6}}, "states_at_the_fermi_level_per_eV_per_atom": 0.25, "mean_states_per_eV_per_atom_in_ranges_from_the_fermi_level": {"−1.5 to 0 eV": 0.31, "−0.3 to 0 eV": 0.28, "0 to 0.3 eV": 0.27, "0 to 1.5 eV": 0.28}, "shares_at_the_fermi_level_percent": {"Ga 4p": 42, "Ca 3d": 12, "Ag 4d": 11, "Ga 4s": 8, "the rest": 27}, "states_at_the_fermi_level_per_eV_per_atom_of_its_element": {"Ca 3d": 0.39, "Ag 4d": 0.044, "Ga 4s": 0.068, "Ga 4p": 0.34}}, "structure": {"cell": {"a": 9.356, "c": 5.296}, "sites": [["Ca", "2a", 0, 0, 0], ["Ag", "8i", 0.3485, 0, 0], ["Ag", "8j", 0.2824, 0.5, 0], ["Ga", "8f", 0.25, 0.25, 0.25]], "relaxed_in": "r²SCAN", "starting_structure": "a calculated one from the Alexandria database"}, "ground_state": {"method": "r²SCAN", "program": "our DFT code", "energy_above_hull_meV_per_atom": 31, "magnetic_order": "none"}, "notes_on_the_results": {"notes": ["Within 1.5 eV of the Fermi level the density of states, per eV and atom and averaged over about 0.1 eV, is highest (0.35) at +0.80 eV. Within 1.5 eV of the Fermi level it is lowest (0.24) at +0.50 eV."]}, "run_times": {"this_property": ["Our DFT code, r²SCAN single point with density of states, 2 runs (13 atoms, 8×8×8 k-mesh, 14×14×14 k-mesh for the density of states): 37 to 53 s each on 16 vCPUs (AMD EPYC).", "Of these, the runs added for the analysis of the shells (methods run: r²SCAN) used 14 vCPU-minutes.", "Of these, the runs added for the analysis of the Fermi level (methods run: r²SCAN) used 9.9 vCPU-minutes.", "A calculation may also rest on runs that weren't added for it."]}}